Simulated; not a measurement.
{"formula": "Sr2Pt6GaB", "space_group": "R-3m", "property": "plasma frequency and Fermi velocity", "method": {"name": "r²SCAN", "program": "The DFT code and BoltzTraP2 26.3.1", "known_error": "In our tests on 28 metals, its plasma frequencies missed the measured ones by 13% in the median and were mostly too high, most of all in the magnets Fe and FeSn, at 1.7 and 2.6 times the measured."}, "notes": ["BoltzTraP2 interpolated the bands from 366 irreducible k-points. The sums over the Fermi surface are at 300 K, without spin–orbit coupling. The plasma frequency is Drude's, unscreened. All electrons are taken to have one mean free path λ, which isn't calculated. Correlations that make electrons heavier are left out."], "values": {"plasma_frequency_eV": 3.6, "rms_fermi_velocity_1e5_m_per_s": 5.22, "resistivity_times_mean_free_path_1e-16_ohm_m2": 21.0, "lowest_plasma_frequency_eV": 2.9, "highest_plasma_frequency_eV": 3.9, "resistivity_times_mean_free_path_along_best_axis_1e-16_ohm_m2": 18.7, "resistivity_times_mean_free_path_along_worst_axis_1e-16_ohm_m2": 28.0}, "structure": {"cell": {"a": 5.79, "c": 19.096}, "sites": [["Sr", "6c", 0, 0, 0.2873], ["Pt", "18h", 0.1568, 0.8432, 0.1063], ["Ga", "3a", 0, 0, 0], ["B", "3b", 0, 0, 0.5]], "relaxed_in": "r²SCAN", "starting_structure": "a calculated one from the Alexandria database"}, "ground_state": {"method": "r²SCAN", "program": "dft", "energy_above_hull_meV_per_atom": 41, "magnetic_order": "none"}, "notes_on_the_results": {"notes": ["The plasma frequency is 3.90 eV in the ab plane and 2.90 along c, with a root mean square of 3.60. On their own k-mesh, these sums have 0.34 states per eV and atom at the Fermi level.", "The resistivity times λ is 18.7 × 10⁻¹⁶ Ω m² in the ab plane and 28.0 along c, with a harmonic mean of 21.0."]}, "run_times": {"this_property": ["r²SCAN single point with band energies (10 atoms, 245 k-points, bands at 55 k-points): 22 s on 4 vCPUs (AMD EPYC).", "r²SCAN single point with band energies, 4 runs (10 atoms, 245 k-points): from 8 s (bands at 144 k-points) to 20 s (bands at 320 k-points) on 16 vCPUs (AMD EPYC), summing to 64 s.", "BoltzTraP2, band interpolation and Boltzmann transport, 3 runs (10 atoms, 6 bands): from 4 s (55 irreducible k-points) to 5 s (366 irreducible k-points) on 4 vCPUs (AMD EPYC), summing to 13 s.", "Together these used 19 vCPU-minutes."]}}